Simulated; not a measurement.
{"formula": "YZrIn2", "space_group": "Cmmm", "property": "orbital make-up of the electronic states", "method": {"name": "r²SCAN, with Löwdin's projections of the states", "program": "our DFT code", "known_error": "In our tests on 61 crystals, our DFT code and VASP agreed within 0.05 eV on a centre and 1 point on a share nine times in ten, but another choice of orbitals often changes a share by 10 to 60% of itself, and typically moves a centre by 0.1 eV, or by 0.3 for an early metal's d and 0.7 for a metal's p."}, "notes": ["Our DFT code projects the states on free atoms' orbitals, made orthogonal by Löwdin's method, and our own script averages over energy, so counts and shares are approximate.", "A shell's centre is the mean energy of the middle 80% of its filled states, over all its element's atoms, and its marks are the means around their 10% and 90% points. Its count includes its share of the bonds, so a formally empty shell has one too.", "Energies are from the Fermi level, and states are counted down to −17 eV. A shell may have gaps between its marks, so its centre is a mean and needn't be a level. Weight in a distant band can pull a mark far out, and the centre too.", "Densities of states are of both spins, and are converged to about 5%, except beside narrow peaks and in dips. Those at the Fermi level are averaged over about 0.1 eV, so beside a steep edge they take in its tail.", "The rest of the states lies in shells that aren't named, such as most elements' outer s, or in no orbital, as between the atoms. Most metals' empty p shells aren't projected on, so their neighbours' counts and shares take in part of that weight.", "The d shell of Y is wide enough to take in part of the neighbours' states, so its weight in the filled states and at the Fermi level can be too high.", "These states are calculated without spin–orbit coupling, which would split In 5p.", "The remaining notes are on the crystal's structure and ground state.", "r²SCAN can give a metal moments that are too large, or that the real one lacks, and can choose the wrong order."], "caution": "The crystal's structure or ground state is in some doubt; see the notes after the results.", "structure": {"cell": {"a": 6.574, "b": 8.938, "c": 3.264}, "sites": [["Y", "2a", 0, 0, 0], ["Zr", "2b", 0.5, 0, 0], ["In", "4f", 0.25, 0.25, 0.5]], "relaxed_in": "r²SCAN", "starting_structure": "a calculated one from the Alexandria database"}, "values": {"filled_shells": {"Y 4d": {"electrons_per_atom": 2.2, "centre_eV": -2.0, "lower_mark_eV": -5.6, "upper_mark_eV": -0.4}, "Zr 4d": {"electrons_per_atom": 3.1, "centre_eV": -1.47, "lower_mark_eV": -4.3, "upper_mark_eV": -0.2}, "In 5s": {"electrons_per_atom": 1.1, "centre_eV": -5.93, "lower_mark_eV": -7.8, "upper_mark_eV": -3.0}, "In 5p": {"electrons_per_atom": 2.2, "centre_eV": -2.46, "lower_mark_eV": -6.0, "upper_mark_eV": -0.8}}, "states_at_the_fermi_level_per_eV_per_atom": 0.58, "mean_states_per_eV_per_atom_in_ranges_from_the_fermi_level": {"−1.5 to 0 eV": 0.72, "−0.3 to 0 eV": 0.62, "0 to 0.3 eV": 0.49, "0 to 1.5 eV": 0.63}, "shares_at_the_fermi_level_percent": {"Zr 4d": 48, "Y 4d": 25, "In 5p": 20, "In 5s": 3, "the rest": 4}, "states_at_the_fermi_level_per_eV_per_atom_of_its_element": {"Y 4d": 0.57, "Zr 4d": 1.12, "In 5s": 0.038, "In 5p": 0.23}}, "ground_state": {"method": "r²SCAN", "program": "our DFT code", "energy_above_hull_meV_per_atom": 64, "magnetic_order": "antiferromagnetic", "kind_of_order_is_decided_in_this_method": false}, "notes_on_the_results": {"notes": ["Within 1.5 eV of the Fermi level the density of states, per eV and atom and averaged over about 0.1 eV, is highest (1.12) at −1.45 eV. It stays above half of that from −2.63 to −0.73 eV, which reaches beyond those 1.5 eV. Within 1.5 eV of the Fermi level it is lowest (0.42) at +0.25 eV.", "The remaining notes are on the crystal's structure and ground state.", "The magnetic order is undecided, since the lowest states are too close to rank with confidence."]}, "run_times": {"this_property": ["Our DFT code, r²SCAN single point with density of states (8 atoms, 264 k-points, 1,600-point k-mesh for the density of states, spin-polarised): 55 s on 16 vCPUs (Intel Xeon)."]}}